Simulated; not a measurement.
{"formula": "C5H12ClGaO", "space_group": "P2_1/c", "property": "Bader charges", "method": {"name": "r²SCAN+rVV10, with Bader's analysis of the density", "program": "our DFT code", "known_error": "In our tests on over 100 crystals, our DFT code's and VASP's mean charges of an element differed by 0.01 e in the median, and by about 0.3 e at most, in perchlorates, where our DFT code's match a calculation with all the electrons."}, "notes": ["Sites are numbered by element in the order of the structure's list, and are given only where an element's atoms differ by 0.05 e or more.", "A Bader charge is not an oxidation state: in a salt it's usually smaller, and in an alloy it also counts how the atoms share the space.", "Our own script averages the atoms' charges, and gives any maximum of the density on a bond between two like atoms of a non-metal or metalloid to those atoms.", "The remaining notes are on the crystal's structure and ground state.", "In a crystal of molecules, the gap in r²SCAN+rVV10 was typically 35 to 45% narrower than by G₀W₀ in our tests."], "structure": {"cell": {"a": 7.034, "b": 14.919, "c": 9.546, "beta": 125.2}, "sites": [["Ga", "4e", 0.1275, 0.0335, 0.1771], ["H", "4e", 0.0218, 0.2272, 0.1178], ["H", "4e", 0.0507, 0.0979, 0.3854], ["H", "4e", 0.0567, 0.2341, 0.9488], ["H", "4e", 0.125, -0.0024, 0.7192], ["H", "4e", 0.1745, 0.5104, 0.9504], ["H", "4e", 0.1692, 0.7047, 0.0624], ["H", "4e", 0.2403, 0.6631, 0.8391], ["H", "4e", 0.3194, 0.6422, 0.4252], ["H", "4e", 0.4712, 0.7198, 0.8523], ["H", "4e", 0.4766, 0.6017, 0.8675], ["H", "4e", 0.4785, 0.2053, 0.8903], ["H", "4e", 0.4839, 0.0865, 0.8784], ["C", "4e", 0.0484, 0.0305, 0.3402], ["C", "4e", 0.0717, 0.7325, 0.5215], ["C", "4e", 0.2367, 0.6538, 0.6111], ["C", "4e", 0.363, 0.6597, 0.8041], ["C", "4e", 0.4088, 0.6464, 0.5638], ["O", "4e", 0.0943, 0.573, 0.5534], ["Cl", "4e", 0.4582, 0.0954, 0.2539]], "relaxed_in": "r²SCAN+rVV10", "starting_structure": "a measured one from the Crystallography Open Database"}, "values": {"mean_charges_e": {"Ga": 1.63, "H": 0.03, "C": -0.01, "O": -1.23, "Cl": -0.66}, "charges_of_unlike_sites_e": {"H1": 0.0, "H2": 0.03, "H3": 0.01, "H4": 0.04, "H5": 0.06, "H6": 0.04, "H7": 0.02, "H8": 0.02, "H9": 0.04, "H10": 0.01, "H11": 0.02, "H12": 0.02, "C1": -0.46, "C2": -0.03, "C3": 0.5, "C4": -0.03, "C5": -0.02}, "mean_basin_volumes_Å3": {"Ga": 11.2, "H": 7.2, "C": 9.7, "O": 12.9, "Cl": 34.2}}, "ground_state": {"method": "r²SCAN+rVV10", "program": "our DFT code", "energy_above_hull_meV_per_atom": 65, "magnetic_order": "none"}, "notes_on_the_results": {"notes": ["The basins leave out 5% of the cell, where the density is under 0.001 electrons per bohr³."]}, "run_times": {"this_property": ["Our DFT code, r²SCAN+rVV10 single point with Bader charges (80 atoms, 48 k-points): 82 s on 16 vCPUs (Intel Xeon)."]}}